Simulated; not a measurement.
{"material": "RuAl(110) on NaCl(001) (rock salt structure)", "family": "metal films on oxides and halides", "design": {"metal": "RuAl(110)", "substrate": "NaCl(001)"}, "interface": "RuAl(110) on NaCl(001) (rock salt structure)", "metal_structure": "caesium chloride", "model": "A clean film on a clean face, at 0 K. It is strained to a common cell with at least six of its atoms to a layer, and never to a smaller one or a multiple of that, even where the two lattices match, so it usually meets the face at many different sites. The work of adhesion is the work to part them, or twice the metal's surface energy if that is less. The contact angle follows from it by the Young–Dupré equation.", "method": "r²SCAN+rVV10 with PAW at 450 eV, in the DFT code. The learned potential PET-MAD searched for the face's reconstruction and the film's placing, and DFT relaxed the lowest that it found, with the ceramic's lower half held and the film's outer layers rigid. There is no dipole correction. Each material's crystal and surface energy, and an insulator's band edges, were calculated once beforehand, and aren't among this design's timed runs.", "check_against_measurements": {"summary": "The work of adhesion was compared with published wetting, mostly read at second hand (Harding 1970, Ogino 1973, Li 1992, Gladkikh 2015, and others). Nearly all is of liquid drops, whose works were divided by 0.78, the median ratio of the liquids' measured tensions to the calculated surface energies. On 46 pairs, changes were 0.73 J/m² off, against 0.84 for predicting none, but changes of substrate alone were no better than predicting none, and Fe, Co and Ni on silica came out about 1 J/m² too low. So the least change is supported only for a change of metal. A single contact angle, fitted to all pairs, does better, at 0.60. Pairs that reacted in the laboratory were left out, though some are allowed here, such as Ti on MgO. The angle was not scored, and the height and the barrier are unchecked. Three pairs that were found later, on Y₂O₃ and BaTiO₃, were missed by 0.4 to 0.6 J/m², and leave those figures nearly as they are. Only 16 of the listed crystals were compared, so the rest are unchecked, as are films of Sb, Bi and compounds.", "properties": {"work of adhesion": {"bar": "missed, with an error in a change of 0.73 J/m² where at most 0.45 was allowed, and 73% of signs right where 80% were needed", "least_change_taken_as_resolved": "0.8 J/m²"}}, "failed": {"a work of adhesion's change between two substrates": "an error in a change of 0.68 J/m², against a bar of 0.45 and 0.60 for predicting no change"}}, "warnings": ["The film is perfectly ordered, and none of its elements is let gather at a face. Its contact angle is only formal."], "work_of_adhesion_J_per_m2": 0.44, "work_to_part_J_per_m2": 0.44, "work_to_part_before_sides_relax_J_per_m2": 0.5, "work_to_part_by_PET_MAD_J_per_m2": 0.21, "contact_angle_degrees": 147, "metal_surface_energy_J_per_m2": 2.7, "ceramic_surface_energy_mean_of_both_faces_J_per_m2": 0.27, "first_layer_above_highest_ceramic_atom_angstrom": 2.84, "first_layer_to_nearest_ceramic_atom": {"Al–Na": {"least_angstrom": 3.19, "mean_angstrom": 3.42}, "Al–Cl": {"least_angstrom": 3.19, "mean_angstrom": 3.47}, "Ru–Na": {"least_angstrom": 3.11, "mean_angstrom": 3.37}, "Ru–Cl": {"least_angstrom": 2.77, "mean_angstrom": 3.29}}, "in_the_top_angstrom_of_a_cell_of_the_bare_face": "1 Cl and 1 Na", "area_angstrom2": 77.5, "film_principal_strains": [0.0454, -0.0144], "angle_as_laid_between_film_shortest_in_plane_bond_and_face_shortest_repeat_degrees": 7.1, "k_mesh": [3, 3, 1], "electron_barrier_with_HSE06_edges_eV": 2.68, "ceramic_HSE06_gap_on_its_mesh_eV": 6.65, "barrier_range_over_the_middle_atoms_eV": 0.27, "barrier_definition": "The bulk's HSE06 conduction edge, lined up on the electrostatic potential at the slab's middle atoms, less the slab's r²SCAN+rVV10 Fermi level. The range is the span of those atoms' line-ups. That span is between single sites of a thin, relaxed slab, and isn't the mean's error. In 173 test designs the innermost atoms alone moved the mean by at most about 0.25 eV.", "bulk_HSE06_and_r2SCAN_edges_seconds_on_16_CPUs": 3, "crystals": ["RuAl is indexed in Pm-3m, with a = 2.977 Å, as DFT relaxed it. It started from the Crystallography Open Database's entry 1527371, which PET-MAD relaxed first."], "structure_relaxed_by_PET_MAD": {"cell_angstrom": [[3.937, 7.873, 0.0], [-7.873, 3.937, 0.0], [0.0, 0.0, 25.888]], "elements": ["Na", "Na", "Na", "Na", "Na", "Cl", "Cl", "Cl", "Cl", "Cl", "Na", "Na", "Na", "Na", "Na", "Cl", "Cl", "Cl", "Cl", "Cl", "Na", "Na", "Na", "Na", "Na", "Cl", "Cl", "Cl", "Cl", "Cl", "Al", "Al", "Al", "Al", "Al", "Al", "Ru", "Ru", "Ru", "Ru", "Ru", "Ru", "Al", "Al", "Al", "Al", "Al", "Al", "Ru", "Ru", "Ru", "Ru", "Ru", "Ru", "Al", "Al", "Al", "Al", "Al", "Al", "Ru", "Ru", "Ru", "Ru", "Ru", "Ru", "Al", "Al", "Al", "Al", "Al", "Al", "Ru", "Ru", "Ru", "Ru", "Ru", "Ru"], "positions_angstrom": [[-1.966, 5.905, 5.595], [-1.966, 9.842, 5.595], [-5.903, 5.905, 5.595], [1.97, 5.905, 5.595], [-1.966, 1.969, 5.595], [-3.935, 3.937, 5.5], [-3.935, 7.873, 5.5], [-7.872, 3.937, 5.5], [0.001, 3.937, 5.5], [0.001, 7.873, 5.5], [-3.937, 3.937, 8.342], [-3.937, 7.873, 8.342], [0.0, 0.0, 8.342], [-0.0, 3.937, 8.342], [-0.0, 7.873, 8.342], [-1.968, 5.905, 8.342], [-1.968, 9.842, 8.342], [-5.905, 5.905, 8.342], [1.968, 5.905, 8.342], [-1.968, 1.968, 8.342], [-1.955, 5.886, 11.153], [-1.951, 9.855, 11.145], [-5.864, 5.881, 11.119], [1.974, 5.961, 11.145], [-2.01, 1.962, 11.171], [-3.922, 3.916, 11.054], [-3.937, 7.803, 11.36], [-7.93, 4.01, 11.331], [0.131, 4.006, 11.346], [-0.026, 7.887, 11.06], [-1.269, 3.24, 14.165], [0.774, 7.28, 14.127], [-3.874, 4.651, 14.124], [-1.914, 8.552, 14.193], [-6.463, 5.98, 14.212], [-4.566, 9.816, 14.191], [0.982, 4.667, 14.033], [-0.812, 0.638, 14.019], [-1.554, 5.918, 14.198], [-3.567, 2.009, 14.118], [-4.196, 7.235, 13.978], [-6.189, 3.301, 14.163], [-0.24, 5.259, 16.202], [-2.212, 1.323, 16.145], [-2.913, 6.605, 16.174], [-4.853, 2.655, 16.196], [-5.517, 7.9, 16.127], [-7.493, 3.969, 16.197], [0.058, 2.641, 16.224], [2.027, 6.578, 16.218], [-2.561, 3.962, 16.207], [-0.581, 7.897, 16.21], [-5.168, 5.291, 16.222], [-3.22, 9.207, 16.231], [-1.245, 3.306, 18.283], [0.723, 7.243, 18.283], [-3.87, 4.618, 18.283], [-1.901, 8.555, 18.283], [-6.494, 5.931, 18.283], [-4.526, 9.867, 18.283], [1.051, 4.618, 18.283], [-0.917, 0.682, 18.283], [-1.573, 5.931, 18.283], [-3.542, 1.994, 18.283], [-4.198, 7.243, 18.283], [-6.166, 3.306, 18.283], [-0.261, 5.275, 20.388], [-2.229, 1.338, 20.388], [-2.886, 6.587, 20.388], [-4.854, 2.65, 20.388], [-5.51, 7.899, 20.388], [-7.478, 3.962, 20.388], [0.067, 2.65, 20.388], [2.035, 6.587, 20.388], [-2.557, 3.962, 20.388], [-0.589, 7.899, 20.388], [-5.182, 5.275, 20.388], [-3.214, 9.211, 20.388]]}, "structure_relaxed_by_DFT": {"cell_angstrom": [[3.937, 7.873, 0.0], [-7.873, 3.937, 0.0], [0.0, 0.0, 25.888]], "elements": ["Na", "Na", "Na", "Na", "Na", "Cl", "Cl", "Cl", "Cl", "Cl", "Na", "Na", "Na", "Na", "Na", "Cl", "Cl", "Cl", "Cl", "Cl", "Na", "Na", "Na", "Na", "Na", "Cl", "Cl", "Cl", "Cl", "Cl", "Al", "Al", "Al", "Al", "Al", "Al", "Ru", "Ru", "Ru", "Ru", "Ru", "Ru", "Al", "Al", "Al", "Al", "Al", "Al", "Ru", "Ru", "Ru", "Ru", "Ru", "Ru", "Al", "Al", "Al", "Al", "Al", "Al", "Ru", "Ru", "Ru", "Ru", "Ru", "Ru", "Al", "Al", "Al", "Al", "Al", "Al", "Ru", "Ru", "Ru", "Ru", "Ru", "Ru"], "positions_angstrom": [[-1.966, 5.905, 5.595], [-1.966, 9.842, 5.595], [-5.903, 5.905, 5.595], [1.97, 5.905, 5.595], [-1.966, 1.969, 5.595], [-3.935, 3.937, 5.5], [-3.935, 7.873, 5.5], [-7.872, 3.937, 5.5], [0.001, 3.937, 5.5], [0.001, 7.873, 5.5], [-3.937, 3.937, 8.342], [-3.937, 7.873, 8.342], [0.0, 0.0, 8.342], [0.0, 3.937, 8.342], [0.0, 7.873, 8.342], [-1.968, 5.905, 8.342], [-1.968, 9.842, 8.342], [-5.905, 5.905, 8.342], [1.968, 5.905, 8.342], [-1.968, 1.968, 8.342], [-1.968, 5.907, 11.138], [-1.942, 9.866, 11.126], [-5.882, 5.903, 11.087], [1.948, 5.953, 11.113], [-2.01, 1.985, 11.137], [-3.939, 3.944, 11.014], [-3.956, 7.835, 11.298], [-7.92, 4.0, 11.295], [0.078, 3.982, 11.207], [-0.027, 7.892, 11.012], [-1.279, 3.197, 14.18], [0.788, 7.319, 14.139], [-3.862, 4.648, 14.126], [-1.913, 8.537, 14.192], [-6.452, 6.006, 14.221], [-4.579, 9.788, 14.202], [0.946, 4.682, 14.067], [-0.8, 0.617, 14.048], [-1.514, 5.891, 14.216], [-3.58, 2.018, 14.131], [-4.18, 7.229, 13.99], [-6.193, 3.304, 14.158], [-0.241, 5.256, 16.251], [-2.216, 1.322, 16.172], [-2.91, 6.599, 16.194], [-4.855, 2.652, 16.215], [-5.51, 7.894, 16.149], [-7.483, 3.96, 16.224], [0.061, 2.637, 16.227], [2.028, 6.58, 16.223], [-2.56, 3.963, 16.21], [-0.582, 7.891, 16.212], [-5.167, 5.277, 16.221], [-3.215, 9.208, 16.228], [-1.245, 3.302, 18.286], [0.724, 7.239, 18.286], [-3.869, 4.614, 18.286], [-1.901, 8.551, 18.286], [-6.494, 5.926, 18.286], [-4.525, 9.863, 18.286], [1.052, 4.614, 18.286], [-0.917, 0.678, 18.286], [-1.573, 5.926, 18.286], [-3.541, 1.99, 18.286], [-4.197, 7.239, 18.286], [-6.165, 3.302, 18.286], [-0.26, 5.27, 20.391], [-2.229, 1.334, 20.391], [-2.885, 6.583, 20.391], [-4.853, 2.646, 20.391], [-5.509, 7.895, 20.391], [-7.478, 3.958, 20.391], [0.068, 2.646, 20.392], [2.036, 6.583, 20.392], [-2.557, 3.958, 20.392], [-0.588, 7.895, 20.392], [-5.181, 5.27, 20.392], [-3.213, 9.207, 20.392]]}, "run_times": ["search of a film's placings with PET-MAD (78 atoms): 42 s on 16 vCPUs (AMD EPYC).", "r²SCAN+rVV10 relaxation of a slab, 5 runs (30 to 78 atoms): 16 to 92 s each on 16 vCPUs (AMD EPYC, Intel Xeon).", "r²SCAN+rVV10 levels of a slab (78 atoms): 28 s on 16 vCPUs (AMD EPYC)."]}